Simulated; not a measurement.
{"formula": "YInSe3", "space_group": "R3m", "property": "Bader charges", "method": {"name": "r²SCAN+rVV10, with Bader's analysis of the density", "program": "our DFT code", "known_error": "In our tests on over 100 crystals, our DFT code's and VASP's mean charges of an element differed by 0.01 e in the median, and by about 0.3 e at most, in perchlorates, where our DFT code's match a calculation with all the electrons."}, "notes": ["Sites are numbered by element in the order of the structure's list, and are given only where an element's atoms differ by 0.05 e or more.", "A Bader charge is not an oxidation state: in a salt it's usually smaller, and in an alloy it also counts how the atoms share the space.", "Our own script averages the atoms' charges, and gives any maximum of the density on a bond between two like atoms of a non-metal or metalloid to those atoms."], "caution": "The crystal's structure or ground state is in some doubt; see the notes after the results.", "values": {"mean_charges_e": {"Y": 1.95, "In": 1.14, "Se": -1.03}, "charges_of_unlike_sites_e": {"Se1": -1.15, "Se2": -1.24, "Se3": -0.71}, "mean_basin_volumes_Å3": {"Y": 15.2, "In": 21.1, "Se": 36.1}}, "structure": {"cell": {"a": 4.149, "c": 29.091}, "sites": [["Y", "3a", 0, 0, 0], ["In", "3a", 0, 0, 0.4783], ["Se", "3a", 0, 0, 0.3912], ["Se", "3a", 0, 0, 0.6185], ["Se", "3a", 0, 0, 0.8498]], "relaxed_in": "r²SCAN+rVV10", "starting_structure": "a calculated one from the Alexandria database"}, "ground_state": {"method": "r²SCAN+rVV10", "program": "our DFT code", "energy_above_hull_meV_per_atom": 29, "magnetic_order": "none"}, "notes_on_the_results": {"notes": ["The remaining notes are on the crystal's structure and ground state.", "At its size, the gap in r²SCAN+rVV10 is typically 20 to 40% too narrow, by our tests, and can be under half the real one."]}, "run_times": {"this_property": ["Our DFT code, r²SCAN+rVV10 single point with Bader charges (5 atoms, 338 k-points): 23 s on 4 vCPUs (Intel Xeon)."]}}